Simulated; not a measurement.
{"formula": "Na2AlCrF8", "space_group": "Cmmm", "property": "band gap", "method": {"name": "HSE06, without phonons or spin–orbit coupling", "program": "dft", "known_error": "In our tests on 44 magnetic insulators of 3d metals, HSE06 missed the measured gap, mostly an edge of absorption, by 0.7 eV on average, and was usually too wide."}, "notes": ["The least direct gap is taken within one spin.", "HSE06's band edges were sought on its k-mesh, at points where the ground state's bands lie at or near their edges, and where its own levels pointed to a narrower gap. So a place that symmetry doesn't fix is usually taken from those bands, and is only rough.", "Excitations within a partly filled d shell can absorb light far below this gap.", "Coordinates of k are in the reciprocal axes of the conventional cell.", "The remaining notes are on the crystal's structure and ground state.", "r²SCAN+U can choose the wrong magnetic order, or give one to a crystal that really has none."], "caution": "The crystal's structure or ground state is in some doubt; see the notes after the results.", "values": {"band_gap_eV": 5.17, "gap_type": "indirect", "valence_top_at": "zone-boundary point k = (0, 1, 0)", "conduction_bottom_at": "near k = (0.07, 0.36, 0.5)", "least_direct_gap_eV": 5.21, "least_direct_gap_at": "zone-boundary point k = (0, 1, 0.5)", "sizes_of_the_largest_moments_within_atomic_spheres_μB": {"Cr": 2.39}}, "structure": {"cell": {"a": 6.819, "b": 7.093, "c": 5.982}, "sites": [["Na", "4k", 0, 0, 0.2433], ["Al", "2b", 0.5, 0, 0], ["Cr", "2c", 0.5, 0, 0.5], ["F", "4g", 0.2441, 0, 0], ["F", "4h", 0.2271, 0, 0.5], ["F", "8n", 0, 0.3295, 0.2398]], "relaxed_in": "r²SCAN+U (U = 1 eV on Cr)", "starting_structure": "a calculated one from the Alexandria database"}, "ground_state": {"method": "r²SCAN+U", "program": "dft", "energy_above_hull_meV_per_atom": 49, "band_gap_eV": 3.38, "magnetic_order": "ferromagnetic", "kind_of_order_is_decided_in_this_method": false}, "notes_on_the_results": {"notes": ["Both edges belong to the majority spin.", "The remaining notes are on the crystal's structure and ground state.", "The magnetic order is undecided, since the lowest states are too close to rank with confidence.", "The gap depends on the order: in r²SCAN+U and on the same k-points, another state, with opposed spins and no net moment, has a gap that is 0.11 eV wider."]}, "run_times": {"this_property": ["HSE06 single point with band energies (12 atoms, 32 k-points, bands at 3 k-points, spin-polarised): 17 s on 16 vCPUs (Intel Xeon)."]}}